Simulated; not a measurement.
{"formula": "RbBaMnO4", "space_group": "Pnma", "property": "a calculation that gave no result", "of": {"calculation": "magnetocrystalline anisotropy", "settings": {"functional": "r2SCAN", "self-consistent": false}}, "method": {"name": "magnetocrystalline anisotropy, for the crystal as relaxed in r²SCAN+U (U = 1.7 eV on Mn)", "program": "dft"}, "notes": ["The remaining notes are on the crystal's structure and ground state.", "In our tests on oxides, the gap in r²SCAN with a U missed measured ones by 0.5 eV on average, and was about as often too wide as too narrow.", "r²SCAN+U can choose the wrong magnetic order, or give one to a crystal that really has none."], "caution": "The crystal's structure or ground state is in some doubt; see the notes after the results.", "structure": {"cell": {"a": 7.905, "b": 5.876, "c": 10.315}, "sites": [["Rb", "4c", 0.1547, 0.25, 0.0852], ["Ba", "4c", 0.4939, 0.25, 0.8075], ["Mn", "4c", 0.2303, 0.25, 0.4165], ["O", "4c", 0.0171, 0.25, 0.4204], ["O", "4c", 0.303, 0.25, 0.5714], ["O", "8d", 0.2039, 0.5122, 0.8392]], "relaxed_in": "r²SCAN+U (U = 1.7 eV on Mn)", "starting_structure": "a calculated one from the Materials Project"}, "ground_state": {"method": "r²SCAN+U", "program": "dft", "energy_above_hull_meV_per_atom": 0, "magnetic_order": "ferromagnetic", "kind_of_order_is_decided_in_this_method": false}, "notes_on_the_results": {"notes": ["The anisotropy is not settled, since the spins' response to spin–orbit coupling comes out unstable. An unstable response may be the method's fault, or the calculated collinear order may be no minimum.", "The remaining notes are on the crystal's structure and ground state.", "The magnetic order is undecided, since the lowest states are too close to rank with confidence.", "The gap depends on the order: in r²SCAN+U and on the same k-points, another state, with opposed spins and no net moment, has a gap that is 0.11 eV wider."]}, "run_times": {"this_calculation": ["r²SCAN single point with force-theorem magnetic anisotropy, stopped by an error, 3 runs (28 atoms, 24 k-points, spin-polarised): 47 to 91 s each on 16 vCPUs (AMD EPYC), summing to 3.7 min."]}}